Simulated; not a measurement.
{"formula": "HgCr2Se4", "space_group": "Fd-3m", "property": "relaxed structure and ground state", "method": {"name": "AM05", "program": "VASP 6.6.1", "in_general": "The crystal is relaxed with density functional theory in VASP, a plane-wave PAW code, using AM05, a GGA functional, with spin. DFT starts from a learned potential's guess (PET-MAD or PET-OMat) where that lies near the starting structure, and from the starting structure too where the guess goes far. A few collinear magnetic orders are tried wherever a moment survives, and the relaxation keeps the starting symmetry unless such an order lowers it. All this is at 0 K, for perfectly ordered crystals, without zero-point energy, spin–orbit coupling, a Hubbard U or long-range dispersion forces. VASP gives the energies, forces and stresses, and our own optimiser moves the atoms and the cell, with the stress corrected for the finite cutoff.", "caveats": ["The ground state's runs didn't search the filling of the open d or f shell, so a state of lower energy, perhaps with a gap, may have been missed."]}, "values": {"volume_Å3_per_atom": 21.97, "density_g_per_cm3": 6.7, "formation_energy_eV_per_atom": -0.382, "band_gap_eV": 0.0, "magnetic_order": "ferromagnetic", "net_spin_moment_μB_per_formula_unit": 5.99, "largest_atomic_spin_moment_μB": 2.8}, "structure": {"origin_choice": 2, "cell": {"a": 10.716}, "sites": [["Hg", "8a", 0.125, 0.125, 0.125], ["Cr", "16d", 0.5, 0.5, 0.5], ["Se", "32e", 0.2664, 0.2664, 0.2664]], "relaxed_in": "AM05", "starting_structure": "a calculated one from the Materials Project", "before_relaxation": {"space_group": "Fd-3m", "origin_choice": 2, "cell": {"a": 10.838}, "sites": [["Hg", "8a", 0.125, 0.125, 0.125], ["Cr", "16d", 0.5, 0.5, 0.5], ["Se", "32e", 0.2655, 0.2655, 0.2655]]}}, "notes_on_the_results": {"notes": ["Relaxed HgCr₂Se₄: space group Fd-3m, 14 atoms in the primitive cell, 21.97 Å³ per atom, 6.70 g/cm³", "Neighbours: Hg has 4 Se at 2.62 Å [HgSe₄ tetrahedron]. Cr has 6 Se at 2.52 Å [CrSe₆ octahedron, angles 82 to 98°]. Se has 3 Cr at 2.52 Å and 1 Hg at 2.62 Å. The shortest Cr–Cr distance is 3.79 Å.", "Formation energy: −0.382 eV per atom, from solid Hg (space group R-3m), bcc Cr (space group Im-3m) and trigonal Se (space group P3_121).", "Magnetism: ferromagnetic, with a net moment of 5.99 μB per formula unit (μ₀M = 0.454 T). The moments within atomic spheres, whose radii are about 0.4 of each atom's shortest bond and so grow with it, are Cr 2.80, Se −0.07 μB.", "This is the lowest state found from six collinear starts. On the structure relaxed from parallel spins, rougher runs with fewer k-points give the states these energies in meV per Cr, by the share of Cr–Cr pairs that are opposed: parallel, 0; 1/4 at 3.79 Å and half at 6.56 Å, +16.3; 1/3 at 3.79 Å and 2/3 at 6.56 Å, +18.6; 2/3 at 3.79 Å and 1/3 at 6.56 Å, +56. With each relaxed and with the full k-points, the best other state lies 15.4 meV per Cr higher. The list leaves out further states, from +71 up.", "Band gap (AM05): none, as the valence and conduction bands overlap, by at least 0.04 eV. The density of states at the Fermi level, averaged over about 0.1 eV, is 0.05 per eV per atom. Its spin polarisation is 58%, in favour of the majority spin. It only just counts as a half-metal: the majority spin has a gap of 0.32 eV, with the Fermi level 0.10 eV above the gap's lower edge. But the average reaches an edge of that gap, so the polarisation isn't a half-metal's 100% in the other spin, and the crystal may only be near one."]}, "run_times": {"this_calculation": ["VASP, AM05 single point, 7 runs (14 atoms): from 51 s (16 k-points, spin-polarised, light settings) to 4.2 min (6×6×6 k-mesh, spin-polarised) on 16 vCPUs (AMD EPYC), summing to 15 min.", "VASP, AM05 single point, 4 runs (28 atoms, spin-polarised): from 3.5 min (54 k-points, light settings) to 8.1 min (108 k-points) on 32 vCPUs, summing to 23 min.", "The learned potential PET-OMat, finite-difference Hessian to precondition DFT's relaxation, 2 runs: 7 s (14 atoms) and 15 s (28 atoms) on 4 vCPUs (AMD EPYC).", "VASP, AM05 relaxation (14 atoms, 4×4×4 k-mesh, spin-polarised, 2 steps): 3.7 min on 16 vCPUs (AMD EPYC).", "VASP, AM05 relaxation (28 atoms, 25 k-points, spin-polarised, 3 steps): 12 min on 32 vCPUs (AMD EPYC).", "VASP, AM05 single point with band energies (14 atoms, 6×6×6 k-mesh, bands at 113 k-points, spin-polarised): 21 min on 16 vCPUs (Intel Xeon).", "Together these used 29 vCPU-hours."]}}